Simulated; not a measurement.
{"formula": "Ir6Zn5Si", "space_group": "Immm", "property": "Mössbauer parameters", "of": {"nucleus": "193Ir"}, "method": {"name": "r²SCAN", "program": "dft", "known_error": "These runs use's own PAW data, which differ from the ground state's."}, "notes": ["Spin–orbit coupling is left out, which can move the gradients at and beside Ir. In our tests it moved some heavy elements' by next to nothing, and Bi's in Bi₂Se₃ by over half."], "caution": "Some of these results are doubtful; see the notes after them.", "values": {"sites": {"Ir1": {"isomer_shift_mm_per_s": -1.12, "quadrupole_splitting_mm_per_s": 0.82, "Vzz_1e21_V_per_m2": 4.84, "asymmetry": 0.78, "Vzz_axis": "along b (towards a neighbouring Ir)"}, "Ir2": {"isomer_shift_mm_per_s": -1.06, "quadrupole_splitting_mm_per_s": 0.5, "Vzz_1e21_V_per_m2": 3.19, "asymmetry": 0.37, "Vzz_axis": "along its bonds to Si and Zn"}}, "mean_isomer_shift_mm_per_s": -1.08}, "structure": {"cell": {"a": 4.216, "b": 6.017, "c": 12.659}, "sites": [["Ir", "4g", 0, 0.2649, 0], ["Ir", "8l", 0, 0.242, 0.3399], ["Zn", "2b", 0, 0.5, 0.5], ["Zn", "4i", 0, 0, 0.1658], ["Zn", "4j", 0.5, 0, 0.324], ["Si", "2c", 0.5, 0.5, 0]], "relaxed_in": "r²SCAN", "starting_structure": "a calculated one from the Alexandria database"}, "ground_state": {"method": "r²SCAN", "program": "dft", "energy_above_hull_meV_per_atom": 4, "magnetic_order": "none"}, "notes_on_the_results": {"notes": ["The parameters are for atoms at rest. Velocities are for the γ ray of 73 keV. The splitting has the sign of eQVzz, for the ground level's tabulated quadrupole moment Q of +751 mb (Stone, IAEA, INDC(NDS)-0833, 2021). A site's number counts its element's sites in the structure's order.", "At Ir1, a coarser mesh of k-points changes the quadrupole splitting by 0.05 mm/s.", "By Löwdin's projections in the DFT code, Ir1's d orbitals hold 8.34 electrons, and dxy + dx²−y² − (dxz + dyz)/2 − dz² is −0.02, with z along the axis of Vzz; Ir2's d orbitals hold 8.42 electrons, and dxy + dx²−y² − (dxz + dyz)/2 − dz² is +0.09, with z along the axis of Vzz. These counts move charge from anions to cations, so they compare only between sites with like neighbours, and to about 0.03 electron. A positive imbalance makes Vzz more positive, but uneven p orbitals, which aren't counted, often outweigh it.", "The isomer shift is against Ir metal, from the density at the nucleus by a straight line that is fitted to the measured shifts of 7 sites. So few sites make the known error itself unsure, and five of them are complex ions, which we calculated in salts of our own choice."]}, "run_times": {"this_property": ["r²SCAN single point with electric field gradients (12 atoms, 1,125 k-points): 85 s on 4 vCPUs (Intel Xeon).", "r²SCAN single point with electric field gradients on a coarser k-mesh as a check (12 atoms, 540 k-points): 56 s on 4 vCPUs (Intel Xeon).", "r²SCAN single point (12 atoms, 540 k-points): 43 s on 4 vCPUs (AMD EPYC).", "Together these used 12 vCPU-minutes."]}}